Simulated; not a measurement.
{"formula": "TbAg2In", "space_group": "Fm-3m", "property": "surface energy and work function", "of": {"face": "(1 1 1)", "termination": "half a plane of In, with Ag at 1.00 Å beneath it as cut"}, "method": {"name": "r²SCAN on a slab", "program": "our DFT code", "known_error": "In our r²SCAN tests, work functions were 0.2 eV too low on average and up to 0.7 (37 faces of 16 crystals), and five elements' mean surface energies within 21% of measurement; compounds' are untested."}, "notes": ["The surface stress is rough: in our test on one face of a metal, it went from 0.8 to 1.9 N/m with the mesh and the thickness.", "The cut leaves half of one plane on each side, and a face that ends in a whole plane can have very different values.", "The cut breaks 19.1 Ag–In (3.01 Å), 14.3 Ag–Ag (3.48 Å), 14.3 Tb–In (3.48 Å) and 9.6 Tb–Ag (3.01 Å) bonds per nm², for the two new faces together.", "The slab is bare and stoichiometric. A learned potential (PET-OMat) chose its cut and starting positions, from which r²SCAN relaxed it, with its middle held. A reconstruction may have been missed, and no other thickness was tried.", "The remaining notes are on the crystal's structure and ground state.", "Tb is calculated as trivalent, with its 4f electrons held in the core, so their moment and levels are left out. Its PAW file is pslibrary's, regenerated with an added f projector that was set by agreement with VASP."], "values": {"surface_energy_J_per_m2": 1.28, "work_function_eV": 4.4, "tensile_surface_stress_averaged_over_directions_N_per_m": 0.7, "outer_atoms_move_out_from_slab_middle_A": {"In": -0.27}}, "structure": {"cell": {"a": 6.951}, "sites": [["Tb", "4a", 0, 0, 0], ["Ag", "8c", 0.25, 0.25, 0.25], ["In", "4b", 0.5, 0.5, 0.5]], "relaxed_in": "r²SCAN", "starting_structure": "a measured one from the Crystallography Open Database", "slab": {"atoms": 32, "thickness_A": 16.1, "surface_cell": {"a": 4.91, "b": 8.51, "gamma": 90.0}}}, "ground_state": {"method": "r²SCAN", "program": "our DFT code", "energy_above_hull_meV_per_atom": 0, "magnetic_order_without_4f_moments": "none"}, "notes_on_the_results": {"notes": ["Another cut of this face gives 1.18 J/m², as the mean of its two sides.", "Another cut of this face gives 1.24 J/m², as the mean of its two sides."]}, "run_times": {"this_property": ["The learned potential PET-OMat, first guess at the structure, which DFT may not use (4 atoms): 7 s on 4 vCPUs (AMD EPYC).", "The learned potential PET-OMat, screening and relaxations of candidate slabs, 3 runs (at most 112 atoms): from 30 s (1 face) to 1.9 min (8 faces) on 16 vCPUs (AMD EPYC), summing to 2.9 min.", "Our DFT code, r²SCAN relaxation in a fixed cell, 6 runs (cell with vacuum): from 25 s (16 atoms, 64 k-points, 4 steps) to 2.9 min (32 atoms, 40 k-points, 7 steps) on 16 vCPUs (Intel Xeon), summing to 8.4 min.", "Our DFT code, r²SCAN single point, 7 runs: from 28 s (16 atoms, 121 k-points, cell with vacuum) to 2.1 min (32 atoms, 77 k-points, cell with vacuum) on 16 vCPUs (Intel Xeon), summing to 7.4 min.", "Our DFT code, r²SCAN single point, 4 runs: from 49 s (4 atoms, 2,057 k-points) to 3.0 min (4 atoms, 2,376 k-points) on 4 vCPUs (Intel Xeon), summing to 7.0 min.", "Together these used 5.5 vCPU-hours.", "These runs were for 6 cuts of its faces together."]}}